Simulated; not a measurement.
{"formula": "Y11Ta5O28", "space_group": "Pm", "property": "orbital make-up of the electronic states", "method": {"name": "r²SCAN, with Löwdin's projections of the states", "program": "our DFT code", "known_error": "In our tests on 61 crystals, our DFT code and VASP agreed within 0.05 eV on a centre and 1 point on a share nine times in ten, but another choice of orbitals often changes a share by 10 to 60% of itself, and typically moves a centre by 0.1 eV, or by 0.3 for an early metal's d and 0.7 for a metal's p."}, "notes": ["Our DFT code projects the states on free atoms' orbitals, made orthogonal by Löwdin's method, and our own script averages over energy, so counts and shares are approximate.", "A shell's centre is the mean energy of the middle 80% of its filled states, over all its element's atoms, and its marks are the means around their 10% and 90% points. Its count includes its share of the bonds, so a formally empty shell has one too.", "What a shell has below the lowest energy that is counted, as in the 2s bands of N, O and F, is left out, so its count can be short.", "Energies are from the valence-band top, and states are counted down to −12 eV. A shell may have gaps between its marks, so its centre is a mean and needn't be a level. Weight in a distant band can pull a mark far out, and the centre too.", "The shares of the highest filled and the lowest empty state are means over any states that are degenerate with them. Those within 0.3 eV can differ, since a flatter band nearby can outweigh that state.", "The rest of the states lies in shells that aren't named, such as most elements' outer s, or in no orbital, as between the atoms. Most metals' empty p shells aren't projected on, so their neighbours' counts and shares take in part of that weight.", "The d shell of Y is wide enough to take in part of the neighbours' states, so its weight in the filled states can be too high.", "These states are calculated without spin–orbit coupling, which would split Ta 5d.", "The remaining notes are on the crystal's structure and ground state.", "The gap in r²SCAN is typically 20 to 30% too narrow, by our tests."], "values": {"filled_shells": {"Y 4d": {"electrons_per_atom": 1.1, "centre_eV": -5.43, "lower_mark_eV": -7.0, "upper_mark_eV": -3.8}, "Ta 5d": {"electrons_per_atom": 2.4, "centre_eV": -6.43, "lower_mark_eV": -8.0, "upper_mark_eV": -2.4}, "O 2p": {"electrons_per_atom": 4.9, "centre_eV": -5.04, "lower_mark_eV": -7.2, "upper_mark_eV": -3.5}}, "shares_within_0.3_eV_of_the_valence_band_top_percent": {"Ta 5d": 53, "O 2p": 21, "Y 4d": 11, "the rest": 15}, "shares_within_0.3_eV_of_the_conduction_band_bottom_percent": {"Ta 5d": 72, "O 2p": 16, "Y 4d": 7, "the rest": 5}, "shares_of_the_highest_filled_state_percent": {"Ta 5d": 49, "O 2p": 24, "Y 4d": 11, "the rest": 17}, "shares_of_the_lowest_empty_state_percent": {"Ta 5d": 69, "O 2p": 16, "Y 4d": 5, "the rest": 9}}, "structure": {"cell": {"a": 7.394, "b": 7.376, "c": 10.431, "beta": 90.19}, "sites": [["Y", "1a", 0, 0, 0], ["Y", "1a", 0.0174, 0, 0.5163], ["Y", "1a", 0.4836, 0, 0.5114], ["Y", "1a", 0.5258, 0, 0.0007], ["Y", "1b", 0.027, 0.5, 0.9797], ["Y", "1b", 0.5172, 0.5, 0.4779], ["Y", "1b", 0.9973, 0.5, 0.4908], ["Y", "2c", 0.2364, 0.2426, 0.2493], ["Y", "2c", 0.7512, 0.2484, 0.7417], ["Ta", "1b", 0.4947, 0.5, 0.9709], ["Ta", "2c", 0.2505, 0.2763, 0.7312], ["Ta", "2c", 0.7576, 0.2517, 0.2418], ["O", "1a", 0.2478, 0, 0.3803], ["O", "1a", 0.2577, 0, 0.6757], ["O", "1a", 0.2678, 0, 0.1114], ["O", "1a", 0.7458, 0, 0.1688], ["O", "1a", 0.7597, 0, 0.8771], ["O", "1a", 0.7472, 0, 0.6119], ["O", "1b", 0.2503, 0.5, 0.3672], ["O", "1b", 0.2797, 0.5, 0.8408], ["O", "1b", 0.291, 0.5, 0.0921], ["O", "1b", 0.74, 0.5, 0.8832], ["O", "1b", 0.7522, 0.5, 0.6085], ["O", "1b", 0.7568, 0.5, 0.3126], ["O", "2c", 0.0341, 0.2641, 0.6205], ["O", "2c", 0.0592, 0.2324, 0.8656], ["O", "2c", 0.4666, 0.2455, 0.8756], ["O", "2c", 0.4649, 0.273, 0.6187], ["O", "2c", 0.5503, 0.2167, 0.3542], ["O", "2c", 0.5996, 0.3156, 0.0975], ["O", "2c", 0.9519, 0.2182, 0.3668], ["O", "2c", 0.9751, 0.2772, 0.1243]], "relaxed_in": "r²SCAN", "starting_structure": "a calculated one from the Materials Project"}, "ground_state": {"method": "r²SCAN", "program": "our DFT code", "energy_above_hull_meV_per_atom": 30, "magnetic_order": "none"}, "notes_on_the_results": {"notes": ["The remaining notes are on the crystal's structure and ground state.", "Another structure of this formula, one from the Materials Project in space group P1, lies 9 meV per atom below the crystal."]}, "run_times": {"this_property": ["Our DFT code, r²SCAN single point with density of states (44 atoms, 48 k-points, 384-point k-mesh for the density of states): 4.5 min on 16 vCPUs (AMD EPYC)."]}}